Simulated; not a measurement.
{"formula": "AgGaO2", "space_group": "R-3m", "property": "Seebeck coefficient against doping and temperature", "of": {"carriers": "holes"}, "method": {"name": "Boltzmann equation at a constant relaxation time, on r²SCAN's bands with spin–orbit coupling", "program": "The DFT code and BoltzTraP2 26.3.1", "known_error": "In our only tests with gaps over 1 eV in r²SCAN, on three oxides and TiCoSb, whose gaps reach 2.2 eV, it fell short of all 14 measured coefficients, typically by a third."}, "notes": ["BoltzTraP2 interpolated the bands from 529 k-points that symmetry leaves distinct, and misses further points near the edges by about 1 meV.", "Each mass is that of one parabolic band with as many holes and the same conductivity or Seebeck coefficient. Those are of the holes alone, and count the undoped crystal's own among them.", "The values without an axis are for grains of all orientations side by side.", "While one sign of carrier conducts, the coefficient depends on how the relaxation time changes with energy, and not on its length. The second set of values has scattering in proportion to the density of states, which in doped crystals missed measurements by more, nearly always falling short, and sometimes had the wrong sign.", "Doping only moves the Fermi level in the static crystal's bands, which is crude at 10²¹ per cm³. Phonon drag and polarons are left out, and whether the crystal can be so doped or so heated isn't calculated.", "The remaining notes are on the crystal's structure and ground state.", "r²SCAN puts Cu's and Ag's filled d levels too high, so such a compound's gap is typically 0.8 to 1.5 eV too narrow, and can close."], "caution": "Some of these results are doubtful; see the notes after them.", "values": {"net_doping_per_cm3": [1e+18, 1e+19, 1e+20, 1e+21], "seebeck_coefficient_microvolt_per_K": {"300 K": [696, 498, 302, 130], "600 K": [782, 584, 386, 195], "900 K": [641, 622, 426, 230]}, "seebeck_coefficient_with_scattering_by_density_of_states_microvolt_per_K": {"300 K": [634, 436, 243, 91], "600 K": [742, 547, 351, 173], "900 K": [-492, 526, 413, 226]}, "seebeck_coefficient_by_axis_microvolt_per_K": {"a": {"300 K": [695, 497, 302, 131], "600 K": [784, 586, 389, 198], "900 K": [699, 628, 432, 236]}, "c": {"300 K": [697, 499, 304, 129], "600 K": [775, 577, 379, 186], "900 K": [506, 606, 411, 213]}}, "conductivity_over_relaxation_time_1e18_per_ohm_m_s": {"300 K": [0.029, 0.29, 2.8, 25], "600 K": [0.024, 0.24, 2.4, 23], "900 K": [0.026, 0.22, 2.2, 21]}, "conductivity_over_relaxation_time_by_axis_1e18_per_ohm_m_s": {"a": {"300 K": [0.031, 0.31, 3.0, 27], "600 K": [0.026, 0.26, 2.6, 24], "900 K": [0.027, 0.24, 2.4, 23]}, "c": {"300 K": [0.026, 0.26, 2.5, 23], "600 K": [0.021, 0.21, 2.1, 20], "900 K": [0.023, 0.18, 1.8, 17]}}, "undoped_seebeck_coefficient_microvolt_per_K": {"600 K": -407, "900 K": -267}, "undoped_seebeck_coefficient_with_scattering_by_density_of_states_microvolt_per_K": {"600 K": -884, "900 K": -584}, "undoped_seebeck_coefficient_by_axis_microvolt_per_K": {"a": {"600 K": -249, "900 K": -140}, "c": {"600 K": -600, "900 K": -422}}, "undoped_conductivity_over_relaxation_time_1e18_per_ohm_m_s": {"600 K": 0.00032, "900 K": 0.019}, "undoped_conductivity_over_relaxation_time_by_axis_1e18_per_ohm_m_s": {"a": {"600 K": 0.00027, "900 K": 0.016}, "c": {"600 K": 0.00044, "900 K": 0.026}}, "undoped_carriers_of_each_sign_per_cm3": {"600 K": 3300000000000000.0, "900 K": 2e+17}, "fermi_level_below_the_valence_band_top_eV": {"300 K": [-0.15, -0.09, -0.02, 0.06], "600 K": [-0.35, -0.23, -0.11, 0.03], "900 K": [-0.57, -0.39, -0.21, -0.02]}, "conductivity_mass_in_electron_masses": {"300 K": [0.97, 0.98, 0.99, 1.1], "600 K": [1.2, 1.2, 1.2, 1.2], "900 K": [1.3, 1.3, 1.3, 1.3]}, "seebeck_mass_in_electron_masses": {"300 K": [4.8, 4.8, 4.8, 5.0], "600 K": [4.7, 4.7, 4.7, 4.6], "900 K": [4.3, 4.3, 4.3, 4.1]}, "highest_power_factor_over_relaxation_time_1e10_W_per_m_K2_s": {"300 K": 43, "600 K": 87, "900 K": 110}, "doping_at_that_power_factor_per_cm3": {"300 K": 8e+20, "600 K": 1e+21, "900 K": 1e+21}, "seebeck_coefficient_at_that_power_factor_microvolt_per_K": {"300 K": 145, "600 K": 195, "900 K": 230}, "gap_of_these_bands_eV": 1.09}, "structure": {"cell": {"a": 2.984, "c": 18.626}, "sites": [["Ag", "3a", 0, 0, 0], ["Ga", "3b", 0, 0, 0.5], ["O", "6c", 0, 0, 0.1128]], "relaxed_in": "r²SCAN", "starting_structure": "a calculated one from the Open Quantum Materials Database"}, "ground_state": {"method": "r²SCAN", "program": "dft", "energy_above_hull_meV_per_atom": 0, "magnetic_order": "none"}, "notes_on_the_results": {"notes": ["The undoped crystal's own electrons and holes change the coefficient by 10 μV/K or more up to 10¹⁸ per cm³ at 900 K, and the second set's often at heavier doping and lower temperature too. Those values hang on the gap, and on giving electrons and holes the same relaxation time. r²SCAN usually makes a gap too narrow. HSE06 gives these bands a gap of 2.01 eV.", "The bands have a gap of 1.09 eV, against a gap of 1.10 eV without spin–orbit coupling.", "Within 0.3 eV of their top, the valence bands have maxima at the zone-boundary point k = (0, 0.5, 1) (3 valleys). Here k is in the reciprocal axes of the conventional cell. Valleys with a barrier of under 15 meV between them count as one.", "The undoped values hang on the gap, and the coefficient above all on the assumption that electrons and holes have the same relaxation time. At 600 K they hold only for a perfect crystal, since a real one's defects can outnumber so few carriers. At 600 K the coefficient can be tens of μV/K off, since the sums count no state over 18 kT from the Fermi level. At 300 K the gap is too wide for the sums to give them.", "The highest power factor is sought among the dopings of 10¹⁷ to 10²¹ per cm³ that give the coefficient the carriers' own sign, and leave the Fermi level within 0.5 eV of the gap. At 600 and 900 K it is still rising at one of those limits."]}, "run_times": {"this_property": ["r²SCAN+SOC single point with band energies (4 atoms, 256 k-points, bands at 88 k-points): 12 s on 4 vCPUs (AMD EPYC).", "r²SCAN+SOC single point with band energies, 2 runs (4 atoms, 256 k-points): 9 s (bands at 224 k-points) and 11 s (bands at 257 k-points) on 16 vCPUs (AMD EPYC).", "BoltzTraP2, band interpolation and Boltzmann transport (4 atoms, 3 bands, 529 irreducible k-points): 8 s on 4 vCPUs (AMD EPYC).", "BoltzTraP2, band interpolation and search for valleys (4 atoms, 3 bands, 529 irreducible k-points): 7 s on 4 vCPUs (AMD EPYC).", "Together these used 7.1 vCPU-minutes."]}}